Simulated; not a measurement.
{"formula": "LiGaO2", "space_group": "Pna2_1", "property": "relaxed structure and ground state", "method": {"name": "BEEF-vdW", "program": "VASP 6.6.1", "in_general": "The crystal is relaxed with density functional theory in VASP, a plane-wave PAW code, using BEEF-vdW, a nonlocal van der Waals functional that was trained on molecules, solids and surfaces, with spin. DFT starts from a learned potential's guess (PET-MAD or PET-OMat) where that lies near the starting structure, and from the starting structure too where the guess goes far. A few collinear magnetic orders are tried wherever a moment survives, and the relaxation keeps the starting symmetry unless such an order lowers it. All this is at 0 K, for perfectly ordered crystals, without zero-point energy, spin–orbit coupling or a Hubbard U. VASP gives the energies, forces and stresses, and our own optimiser moves the atoms and the cell, with the stress corrected for the finite cutoff."}, "structure": {"cell": {"a": 5.477, "b": 6.441, "c": 5.108}, "sites": [["Li", "4a", 0.0825, 0.1246, 0], ["Ga", "4a", 0.0823, 0.6259, -0.0041], ["O", "4a", 0.0702, 0.6139, 0.6271], ["O", "4a", 0.0912, 0.1367, 0.6066]], "relaxed_in": "BEEF-vdW", "starting_structure": "a measured one from the Crystallography Open Database", "before_relaxation": {"space_group": "Pna2_1", "cell": {"a": 5.395, "b": 6.367, "c": 5.005}, "sites": [["Li", "4a", 0.082, 0.128, 0], ["Ga", "4a", 0.0823, 0.6263, 0.01], ["O", "4a", 0.0682, 0.6117, 0.6405], ["O", "4a", 0.0931, 0.1376, 0.6163]]}}, "values": {"volume_Å3_per_atom": 11.26, "density_g_per_cm3": 4.01, "formation_energy_eV_per_atom": -2.047, "band_gap_eV": 3.3, "least_direct_gap_eV": 3.3, "magnetic_order": "none"}, "measured": ["Measured at an unlisted temperature: a = 5.395 Å, b = 6.367 Å and c = 5.005 Å (Inorganic Materials (USSR) 37, 281, 2001; COD 1526802). The relaxed volume is 4.8% larger. In the measured cell, the relaxed fractional coordinates put every atom within 0.06 Å of its measured place."], "notes_on_the_results": {"notes": ["Relaxed LiGaO₂: space group Pna2_1, 16 atoms in the primitive cell, 11.26 Å³ per atom, 4.01 g/cm³", "Neighbours: Li has 4 O (1 at 1.99 and 3 at 2.01 Å) [LiO₄ tetrahedron, angles 108 to 115°]. Ga has 4 O (2 at 1.88 and 2 at 1.89 Å) [GaO₄ tetrahedron]. O1 has 2 Ga at 1.88 and 1.89 Å and 2 Li at 1.99 and 2.01 Å. O2 has 2 Ga at 1.88 and 1.89 Å and 2 Li at 2.01 Å. The shortest Li–Ga distance is 3.13 Å, Li–Li 3.15 Å and Ga–Ga 3.16 Å.", "Formation energy: −2.047 eV per atom, from bcc Li (space group Im-3m), α-Ga (space group Cmce) and O₂ molecules.", "Magnetism: no moments survive from a start with parallel spins.", "Band gap (BEEF-vdW): 3.30 eV, direct, at Γ."]}, "run_times": {"this_calculation": ["VASP, BEEF-vdW single point, 2 runs (16 atoms): 51 s (36 k-points, spin-polarised, light settings) and 64 s (120 k-points) on 32 vCPUs (AMD EPYC).", "The learned potential PET-OMat, finite-difference Hessian to precondition DFT's relaxation (16 atoms): 9 s on 4 vCPUs (AMD EPYC).", "VASP, BEEF-vdW relaxation (16 atoms, 36 k-points, 3 steps): 69 s on 32 vCPUs (Intel Xeon).", "VASP, BEEF-vdW single point with band energies (16 atoms, 54 k-points, bands at 97 k-points): 92 s on 32 vCPUs (Intel Xeon).", "Together these used 2.5 vCPU-hours."]}}